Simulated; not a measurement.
{"formula": "La2MoO6", "space_group": "P2_1/c", "property": "barrier to an ion's migration", "of": {"ion": "La", "charge": 3, "mechanism": "interstitial", "path": "the easiest"}, "method": {"name": "HSE06 in a supercell, on paths from nudged elastic bands in the learned potential PET-MAD", "program": "The DFT code, with UPET 0.3.1 and ASE 3.30 for the paths", "known_error": "In our tests on 21 barriers of charged defects in insulators, nearly all of them vacancies, HSE06 missed the measured one by 0.16 eV on average and was too low in 17, where r²SCAN missed by 0.13 eV; none of those had a charge of over 2, for which supercells err more."}, "notes": ["The barrier is the least energy, above the lowest form of one isolated interstitial, at which the hops that were found join into an endless path. The energy to make the interstitial, its binding to other defects, and zero-point motion are left out.", "The potential's own figures, the hops' lengths and the size corrections come from structures that the learned potential PET-MAD relaxed and DFT didn't. The potential was trained on r²SCAN, and has no notion of charge.", "Each energy has its own size correction, for the strain between the defect and its periodic copies, which the potential finds in a cell of 288 atoms. By a sum over point charges, the charge's interaction with its copies makes the barrier too high by about 1.3 eV divided by the static permittivity, which wasn't calculated.", "HSE06 samples the supercell's whole zone with one special k-point.", "The search follows a limited number of forms and hops, and can miss a lower path.", "Fixed settings of the search for hops, unless a run says otherwise: BFGS relaxes the defect's forms to 0.015 eV/Å or for 150 steps, whichever comes first. Each hop is first relaxed halfway along, in up to 5 of the roomiest ways past the atoms in between. Only hops that may bear on a barrier, and a few more, get a band, by one of those ways. Another way gets one only if its middle lies below that band's top, so a lower way can be missed. A band starts with 5 to 9 images between its ends, and has springs of 1 eV/Å² and the improved tangent. FIRE moves it to 0.3 eV/Å or for 25 steps, and then, with its top image climbing and looser limits for the others, to 0.04 eV/Å or for 80 steps. A band that passes a resting place is split there. A top image that hasn't settled is then moved on its own, by BFGS. A hop is given up if its ends relax to other places, if over 0.12 eV/Å is left on its top image, or if an atom jumps over 2.2 Å between images. In a larger cell BFGS relaxes each form and saddle to 0.01 eV/Å or for 110 steps, with a saddle kept from moving along its unstable mode, or along its band if none is found. It counts as lost there if its fastest atom's distance to one of its 4 nearest neighbours changes by over 0.3 Å. Any band still running 120 minutes into the search is stopped, and so is any relaxation at 180 minutes.", "Fixed settings of the denser bands in PET-MAD: up to 12 hops that still have no saddle, and may decide the easiest path or the barrier that was asked for, get such bands from two starts, and keep the lower. Those have 7 to 35 images between their ends, whatever number the run has set, and springs of 5 eV/Å². FIRE moves them whole for up to 250 steps, and only then do their top images climb, by BFGS. They are given up 220 minutes into the search, and in this potential the search's other two limits on time are 180 minutes longer than usual.", "Fixed settings of DFT's correction of a hop: it takes up to 10 quasi-Newton steps, which start from the potential's force constants and move no atom over 0.2 Å. They end once the next is predicted to change the energy by under 0.02 eV, or 0.06 after the last that is allowed, and that change is added. A saddle whose first forces reach 0.15 eV/Å (rms) is also tested by a step off it, if any step is left. HSE06 takes its own such steps after the semilocal functional's, from that one's geometry and force constants wherever it has settled the cell.", "The remaining notes are on the crystal's structure and ground state.", "The gap in r²SCAN is typically 20 to 30% too narrow, by our tests."], "caution": "Some of these results are doubtful; see the notes after them.", "structure": {"cell": {"a": 5.565, "b": 6.258, "c": 9.153, "beta": 122.11}, "sites": [["La", "4e", 0.2842, 0.0862, 0.7507], ["Mo", "2a", 0, 0, 0], ["O", "4e", 0.094, 0.059, 0.2286], ["O", "4e", 0.2082, 0.7357, 0.0747], ["O", "4e", 0.3372, 0.1481, 0.0482]], "relaxed_in": "r²SCAN", "starting_structure": "a calculated one from the Materials Project"}, "values": {"barrier_eV": 1.31, "path_crosses_the_crystal": "in the bc plane", "hops_calculated_in_DFT": [{"between": "two like interstitial sites", "atoms_move_in_step": false, "atoms_move_by_Å": [3.24, 3.08], "saddle_above_the_lowest_form_eV": 1.31}], "neighbours_of_the_ion_that_moves_farthest": {"at_the_limiting_saddle": "5 O at 2.21 to 2.57 Å, 3 more O at 3.02 to 3.22 Å and 3 Mo at 3.31 to 3.45 Å", "nearest_other_atom_there": "La at 3.43 Å", "nearest_O_there_had_they_not_moved": "1.85 to 3.02 Å"}, "size_correction_in_the_barrier_eV": -0.04, "by_the_learned_potential_alone": {"barrier_eV": 1.28, "energies_along_the_limiting_hop_without_size_correction_eV": [0.0, 0.0, 0.02, 0.08, 0.21, 0.4, 0.61, 0.76, 0.84, 0.82, 0.76, 0.71, 0.7, 0.73, 0.79, 0.84, 0.88, 0.91, 0.94, 0.93, 0.95, 1.0, 1.11, 1.24, 1.32, 1.3, 1.21, 1.11, 0.97, 0.81, 0.63, 0.45, 0.29, 0.15, 0.06, 0.01, 0.0], "limiting_hop_bows_by_Å": 0.4}}, "ground_state": {"method": "r²SCAN", "program": "dft", "energy_above_hull_meV_per_atom": 92, "magnetic_order": "none"}, "notes_on_the_results": {"notes": ["The supercell has 72 atoms and repeats every 11.1 Å, with the crystal's lattice held. The interstitial is made by adding La³⁺, against a uniform background charge, so no polaron goes with it. A real interstitial may take a lower charge than that. The lattice is r²SCAN's, and HSE06's own could give another barrier. The potential has no notion of charge, so its own energies may be those of another charge.", "As the potential relaxes it, without DFT, the interstitial is at (0.54, 0.47, 0.03), with 6 O at 2.31 to 2.50 Å, 2 more O at 2.99 to 3.19 Å and 7 La at 3.44 to 3.97 Å.", "As the potential relaxes it, the interstitial has equivalent places 0.6 Å apart, which the search counts as one. No saddle was sought for the step between them, so if the path needs that step, the barrier may be higher.", "In the potential, and before any correction for the cell's size, the limiting hop has a resting place on the way, 0.62 eV below the saddle.", "For comparison, r²SCAN by the DFT code puts the limiting saddle 1.41 eV above the same form of the interstitial, with the same correction for the cell's size, where HSE06 has 1.31.", "On the interstitial as r²SCAN had relaxed it, HSE06 found forces of 0.36 eV/Å (rms), and took 1 step, which moved atoms by up to 0.06 Å. On the saddle as r²SCAN had relaxed it, HSE06 found forces of 0.42 eV/Å (rms), and took 1 step, which moved atoms by up to 0.09 Å.", "Of 10 candidate hops, the potential has a finished band for each. With no correction for the cell's size, it has the limiting hop's top at 1.32 eV. The lowest hops that this calculation left to the potential are one in which 2 atoms move, but not in step, by 3.51 and 3.24 Å, with its top at 1.67 eV; one in which 2 atoms move, but not in step, by 3.51 and 3.08 Å, at 1.80 eV; one in which 2 atoms move, but not in step, by 3.90 and 3.08 Å, at 1.94 eV.", "HSE06's barrier was sought only for the easiest path. In the semilocal functional, the easiest path takes 1.41 eV, and joining hops into one network in all three directions takes 1.62 eV, by a calculation that rests partly on structures which only the potential relaxed.", "In the supercell the potential has 1.32 eV for the saddle that limits its own easiest path, and on the same structures, with no atom moved, a second potential, PET-OMat, has 1.25 eV.", "The remaining notes are on the crystal's structure and ground state.", "The crystal lies 92 meV per atom above another structure of this formula, one from the Materials Project in space group I4_1/acd."]}, "run_times": {"this_property": ["HSE06 single point, 6 runs: from 11 s (18 atoms, 24 k-points) to 1.7 min (73 atoms, 1 k-point, charged cell) on 16 vCPUs, summing to 5.6 min.", "r²SCAN single point, 9 runs: from 9 s (18 atoms, 24 k-points) to 49 s (73 atoms, 1 k-point, charged cell) on 4 vCPUs (Intel Xeon), summing to 5.6 min.", "The learned potential PET-MAD, relaxations and nudged elastic bands for an interstitial's hops, then single points of the smaller cell in PET-OMat (73 atoms, at least 10 paths, minima and saddles relaxed again with 289 atoms): 3.8 h on 16 vCPUs (AMD EPYC).", "The learned potential PET-MAD, finite-difference Hessian to precondition DFT's steps, 2 runs (73 atoms): 74 s each on 4 vCPUs (AMD EPYC).", "Together these used 62 vCPU-hours."]}}